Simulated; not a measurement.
{"property": "core-level binding energies and their shifts (XPS)", "surface": "bare cubic TaN(100), distorted", "species": "GaEt3 (triethylgallium), adsorbed whole. Its Ga is bonded to 1 N of the surface; 1 of its C is bonded to 1 Ta of the surface; 1 of its H is bonded to 1 Ta of the surface.", "series": ["Core levels after adsorption of compounds of Ga on bare cubic TaN(100), distorted, changing the ligands"], "slab": "The slab was cut from the bulk crystal, with 3 atomic layers. The lowest is held at the bulk's places. The best arrangements from annealing with the learned potential PET-MAD-S were at most 0.01 eV lower in DFT. Here its cell has 48 Ta, 48 N, Ga, 6 C and 15 H in all, on 1.54 nm², which makes 0.65 of the added species per nm². Real cubic TaN has vacancies. This perfect, thin slab distorts, which lifts one top N in four and lowers the energy by about 0.17 eV for each top Ta. That pattern is this cell's, not a measured one, and an adsorbate can change it. The clean face is metastable, as a rearranged form of a slab of 64 atoms lies about 0.9 eV lower in r²SCAN+rVV10.", "definition": "A binding energy is the energy that takes one electron out of that atom's core shell, with the other electrons relaxed and the nuclei held, as in the main line of an X-ray photoelectron spectrum (XPS). It counts from the Fermi level. For a shift from a gas, the clean face's work function is added. A shift is this line less the other, so that a positive one is a higher binding energy. Its initial-state part is the change in the depth of the shell's Kohn–Sham level without a hole, and its final-state part is the rest, which is negative where the hole is better screened. Satellites, multiplets and vibrations are left out.", "method": "Plane-wave PAW DFT in VASP 6.6.1, in r²SCAN, RPBE and PBEsol, all on that one structure, with a cutoff of 450 eV, real-space projectors, Gaussian smearing of 0.15 eV, a Γ-centred 3×3 mesh, and the Coulomb kernel cut off across the vacuum. The PAW files are Ta_pv, N_GW, Ga_d, C and H. Each energy is the difference of two self-consistent total energies, with and without the hole (ΔSCF). The hole is spherical and has no spin, and the rest of the core is frozen. The runs have no spin. The electron goes to the Fermi level. Our own classical correction, for a charge and its mirror image with the calculated dipole, takes out the repulsion of the hole's periodic images. Charges are Bader's, from critic2, and count the hole's own. They're only a rough guide to a shift, since a hole makes its atom's basin swell, and the border between two atoms of one element moves easily. So a species' gain of Bader electrons overstates what the hole draws from the slab, most of all where its atom is bonded to the surface. A bond here is a distance within about 0.4 Å of the sum of two covalent radii.", "scale": "The calculation gives only differences, so each functional is made to match one measured line of each element, which no shift depends on: Ga 2p3/2 at 1116.4 eV from the Fermi level in gallium (as given by the X-Ray Data Booklet); C 1s at 290.84 eV in CH4 gas (as given by Wang and Chong, 2025); Ta 4f7/2 at 21.6 eV from the Fermi level in tantalum (as given by the X-Ray Data Booklet); N 1s at 405.52 eV in NH3 gas (as given by Jana and Herbert, 2023).", "known_errors": "Our lab check was on faces of metals, clean and with atoms or small molecules. r²SCAN missed 19 measured shifts of the substrate's own top atoms by 0.07 eV on average, or 20% of their mean size (RPBE by 0.06 eV and PBEsol by 0.06 eV), and by 0.1 at most, and had the right sign in 15 of the 15 of 0.2 eV or more. It missed 34 binding energies by 0.20 eV on average, or 0.05% (RPBE by 0.26 eV and PBEsol by 0.27 eV), and by 0.7 at most. In a change of those from one species or surface to another it missed by 0.29 eV, or 23% of the changes' mean size. That met our own marks. It had no case like this one, with such a species on this sort of substrate, so these values' errors may be larger. The scale of Ga and Ta is set in a metallic crystal, and carries over to other materials less well. On such scales r²SCAN's binding energies of gases were off from measurements by -0.1 to +0.1 eV for Sn, -1.2 to -0.3 eV for Ti, -1.1 to -0.3 eV for Cr, +0.3 to +0.4 eV for Fe and +0.2 to +0.9 eV for Co (at most 0.3%), and no other element was tested. A distance between such a line and another element's has that error too, and shifts between like compounds should be surer. On the molecules by which we chose the PAW files, r²SCAN's shifts differed on average from those of all-electron PySCF, whose whole core relaxes, by 0.04 eV for Ga (2%; 4 molecules; 0.29 eV in the final-state part alone), 0.05 eV for C (1%; 10 molecules; 0.03 eV in the final-state part alone), 0.19 eV for Ta (6%; 3 molecules; 0.07 eV in the final-state part alone) and 0.04 eV for N (1%; 8 molecules; 0.02 eV in the final-state part alone). In tests on Al, Cu or Ru, a line moved by 0.02 eV on average and 0.07 at most with the holes twice as far apart, at the same coverage (6 holes, in PBEsol); by 0.01 eV on average and 0.02 at most with a finer k-mesh (6 holes, in PBEsol); by 0.04 eV on average and 0.14 at most with a cutoff of 600 eV and exact projectors (6 holes, in r²SCAN). At the top of a tall species the holes' distance moved one by 0.11 eV. No thicker slab of a metal was tested. No shift of a surface species from a free molecule was checked against measurements, and such a one also has the error of the face's vacuum level. The lines are for this coverage, and include the field of the species in the other cells. In three PBEsol tests outside metals, a quarter of the coverage moved a line by 0.14 to 0.37 eV, or 14 to 27% of the species' change to the vacuum level. A line also depends on its structure: bonds 0.02 Å shorter moved one molecule's Hf 4f by 0.22 eV.", "substrate": {"about": "Its own lines are of a hole in a supercell of 128 atoms of the bulk crystal, at the slab's calculated lattice. The scales' crystals have lattices of their own, so even a pure metal's line can differ a little from the one that sets its scale.", "doubt": "Ta's levels in the clean slab's middle lie 0.8 eV higher than the bulk's, from the Fermi level in r²SCAN. So the slab is probably too thin, or too distorted, and its lines and shifts may be off by as much.", "binding_energy_eV": {"Ta 4f7/2": {"r²SCAN": 24.02, "RPBE": 23.92, "PBEsol": 23.89}, "N 1s": {"r²SCAN": 398.42, "RPBE": 398.45, "PBEsol": 398.64}}, "clean_face's_work_function_eV": {"r²SCAN": 3.28, "RPBE": 3.18, "PBEsol": 3.49}, "work_function_with_the_species_in_r²SCAN_eV": 3.12}, "lines": [{"line": "Ga 2p3/2", "atom": "Ga1", "which_is": "Ga in GaEt3, bonded to 3 C, and to N of the surface", "atoms_like_it_with_itself": 1, "bond_lengths_ang": {"C": [1.98, 2.01, 2.08], "surface N": [2.01]}, "height_over_the_clean_face's_outermost_heavy_atom_ang": 2.1, "binding_energy_eV": {"r²SCAN": 1117.11, "RPBE": 1117.02, "PBEsol": 1116.89}, "shifts": [{"from": "free GaEt3's Ga bonded to 3 C", "eV": {"r²SCAN": -2.37, "RPBE": -2.41, "PBEsol": -2.28}, "initial-state_part_in_r²SCAN_eV": -0.23, "final-state_part_in_r²SCAN_eV": -2.14}], "in_r²SCAN": {"bader_charge_without_and_with_the_hole_e": [1.29, 1.52], "species'_gain_of_bader_electrons_with_the_hole": 0.46, "correction_for_the_hole's_images_already_included_eV": -0.04}}, {"line": "C 1s", "atom": "C2", "which_is": "C in GaEt3, bonded to 2 H, C and Ga, and to Ta of the surface", "atoms_like_it_with_itself": 1, "bond_lengths_ang": {"H": [1.1, 1.1], "C": [1.53], "Ga": [2.08], "surface Ta": [2.7]}, "height_over_the_clean_face's_outermost_heavy_atom_ang": 2.0, "binding_energy_eV": {"r²SCAN": 284.6, "RPBE": 284.58, "PBEsol": 284.58}, "shifts": [{"from": "free GaEt3's C bonded to 2 H, C and Ga", "eV": {"r²SCAN": -1.61, "RPBE": -1.68, "PBEsol": -1.54}, "initial-state_part_in_r²SCAN_eV": 0.54, "final-state_part_in_r²SCAN_eV": -2.15}], "in_r²SCAN": {"bader_charge_without_and_with_the_hole_e": [-0.44, -1.18], "species'_gain_of_bader_electrons_with_the_hole": 0.38, "correction_for_the_hole's_images_already_included_eV": -0.04}}, {"line": "C 1s", "atom": "C3", "which_is": "C in GaEt3, bonded to 2 H, C and Ga", "atoms_like_it_with_itself": 2, "bond_lengths_ang": {"H": [1.09, 1.09], "C": [1.53], "Ga": [1.98]}, "height_over_the_clean_face's_outermost_heavy_atom_ang": 3.2, "doubt": "With a hole in every cell the work function is under 2 eV, so the species probably draws too many electrons. In one such test, putting the holes twice as far apart cut those by 30%, and the line by 0.11 eV.", "binding_energy_eV": {"r²SCAN": 284.75, "RPBE": 284.76, "PBEsol": 284.71}, "shifts": [{"from": "free GaEt3's C bonded to 2 H, C and Ga", "eV": {"r²SCAN": -1.46, "RPBE": -1.51, "PBEsol": -1.41}, "initial-state_part_in_r²SCAN_eV": 0.16, "final-state_part_in_r²SCAN_eV": -1.62}], "in_r²SCAN": {"bader_charge_without_and_with_the_hole_e": [-0.29, -1.16], "species'_gain_of_bader_electrons_with_the_hole": 0.36, "range_of_the_like_atoms'_initial-state_shifts_from_this_one_eV": [0.0, 0.3], "correction_for_the_hole's_images_already_included_eV": -0.09}}, {"line": "C 1s", "atom": "C4", "which_is": "C in GaEt3, bonded to 3 H and C", "atoms_like_it_with_itself": 3, "bond_lengths_ang": {"H": [1.09, 1.09, 1.1], "C": [1.53]}, "height_over_the_clean_face's_outermost_heavy_atom_ang": 2.6, "binding_energy_eV": {"r²SCAN": 285.5, "RPBE": 285.44, "PBEsol": 285.32}, "shifts": [{"from": "free GaEt3's C bonded to 3 H and C", "eV": {"r²SCAN": -1.54, "RPBE": -1.65, "PBEsol": -1.54}, "initial-state_part_in_r²SCAN_eV": 0.48, "final-state_part_in_r²SCAN_eV": -2.02}], "in_r²SCAN": {"bader_charge_without_and_with_the_hole_e": [-0.04, -1.1], "species'_gain_of_bader_electrons_with_the_hole": 0.37, "range_of_the_like_atoms'_initial-state_shifts_from_this_one_eV": [-0.2, 0.28], "correction_for_the_hole's_images_already_included_eV": -0.04}}, {"line": "Ta 4f7/2", "atom": "Ta5", "which_is": "surface Ta bonded to 5 N and H, and to C of the species", "atoms_like_it_with_itself": 1, "bond_lengths_ang": {"N": [2.19, 2.21, 2.21, 2.23, 2.4], "H": [2.26], "species C": [2.7]}, "height_over_the_clean_face's_outermost_heavy_atom_ang": -0.6, "binding_energy_eV": {"r²SCAN": 23.97, "RPBE": 23.81, "PBEsol": 23.78}, "shifts": [{"from": "the substrate's own line", "eV": {"r²SCAN": -0.05, "RPBE": -0.11, "PBEsol": -0.12}, "initial-state_part_in_r²SCAN_eV": -0.18, "final-state_part_in_r²SCAN_eV": 0.13}], "in_r²SCAN": {"bader_charge_without_and_with_the_hole_e": [1.79, 1.29], "correction_for_the_hole's_images_already_included_eV": 0.0}}, {"line": "N 1s", "atom": "N6", "which_is": "surface N bonded to 4 Ta, and to Ga of the species", "atoms_like_it_with_itself": 1, "bond_lengths_ang": {"Ta": [2.16, 2.2, 2.21, 2.23], "species Ga": [2.01]}, "height_over_the_clean_face's_outermost_heavy_atom_ang": 0.2, "binding_energy_eV": {"r²SCAN": 397.78, "RPBE": 397.82, "PBEsol": 398.01}, "shifts": [{"from": "the substrate's own line", "eV": {"r²SCAN": -0.65, "RPBE": -0.63, "PBEsol": -0.63}, "initial-state_part_in_r²SCAN_eV": -0.71, "final-state_part_in_r²SCAN_eV": 0.06}], "in_r²SCAN": {"bader_charge_without_and_with_the_hole_e": [-1.64, -1.4], "correction_for_the_hole's_images_already_included_eV": 0.0}}], "agreement_of_the_functionals": {"shifts_whose_sign_they_agree_on": 5, "shifts_whose_sign_they_disagree_on": 0, "other_shifts_within_0.1_eV_of_zero_in_one_or_more": 1, "their_mean_span": "0.09 eV, or 7% of the shifts' mean size"}, "clean_face's_top_atoms'_binding_energies_in_r²SCAN_eV": ["N bonded to 5 Ta, 0.0 Å deep: 397.65", "Ta bonded to 5 N, 0.7 Å deep: 23.85", "N bonded to 5 Ta, 0.6 Å deep: 397.33"], "structure": {"about": "In Å, with z along the outward normal. The atoms with lines are numbered, and the rest of the species and the slab's nearest atoms follow.", "cell_ang": [[12.409, 0.0, 0.0], [0.0, 12.409, 0.0], [0.0, 0.0, 20.0]], "atoms": ["Ga1 0.00 0.00 0.00", "C2 1.26 1.65 -0.03", "C3 -1.57 0.50 1.10", "C4 2.66 1.30 0.49", "Ta5 0.78 1.36 -2.67", "N6 -0.71 -0.10 -1.88", "C -2.39 1.55 0.35", "H -3.22 1.98 0.92", "H -1.78 2.39 0.00", "H -2.89 1.07 -0.52", "H -2.19 -0.36 1.36", "H -1.22 0.93 2.05", "H 3.19 0.63 -0.20", "H 3.28 2.19 0.64", "H 2.62 0.77 1.45", "H 0.71 2.21 0.74", "H 1.39 2.44 -0.78", "C 0.10 -2.80 0.90", "C 0.99 -1.73 0.28", "H -0.30 -2.46 1.86", "H -0.76 -3.03 0.26", "H 0.63 -3.74 1.07", "H 1.53 -2.17 -0.59", "H 1.83 -1.48 0.95", "Ta -2.07 -1.52 -2.76", "N 0.91 1.65 -4.83", "Ta -2.07 1.39 -2.74", "Ta 0.78 -1.51 -2.73", "N -0.61 3.06 -2.47", "N 2.46 -0.07 -2.66", "N 2.49 3.04 -2.68", "N 2.47 -3.17 -2.66", "N -3.78 -0.08 -2.63", "N -0.62 9.23 -2.46", "Ta -0.56 -0.06 -4.76", "Ta 4.15 1.60 -2.75", "N 8.70 3.03 -2.64", "Ta 2.31 -0.06 -4.86", "Ta 0.78 4.72 -2.75", "Ta -0.78 3.02 -4.78", "Ta 2.60 3.03 -4.88", "N 5.53 -0.07 -2.44", "Ta 4.14 -1.74 -2.75", "Ta 6.99 1.56 -2.77", "Ta 0.78 7.58 -2.75"]}, "run_times": ["the ground state of a slab in VASP, in PBEsol and then RPBE and then r²SCAN (118 atoms): 3,783 s on 16 vCPUs (Intel Xeon).", "a core hole of a slab in VASP, in PBEsol and then RPBE and then r²SCAN, 6 runs (118 atoms): 2,395 to 3,858 s each on 16 vCPUs (AMD EPYC, Intel Xeon)."]}